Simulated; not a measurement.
{"formula": "TaRh2Pt3", "space_group": "Fddd", "property": "Bader charges", "method": {"name": "r²SCAN, with Bader's analysis of the density", "program": "our DFT code", "known_error": "In our tests on over 100 crystals, our DFT code's and VASP's mean charges of an element differed by 0.01 e in the median, and by about 0.3 e at most, in perchlorates, where our DFT code's match a calculation with all the electrons."}, "notes": ["Sites are numbered by element in the order of the structure's list, and are given only where an element's atoms differ by 0.05 e or more.", "A Bader charge is not an oxidation state: in a salt it's usually smaller, and in an alloy it also counts how the atoms share the space.", "Our own script averages the atoms' charges, and gives any maximum of the density on a bond between two like atoms of a non-metal or metalloid to those atoms.", "Electrons between the atoms, as in an electride, count as an atom's unless the density has a maximum there.", "The values leave out spin–orbit coupling."], "structure": {"origin_choice": 2, "cell": {"a": 5.54, "b": 7.796, "c": 16.682}, "sites": [["Ta", "8a", 0.125, 0.125, 0.125], ["Rh", "16g", 0.125, 0.125, 0.46], ["Pt", "8b", 0.125, 0.125, 0.625], ["Pt", "16g", 0.125, 0.125, 0.2939]], "relaxed_in": "r²SCAN", "starting_structure": "a calculated one from the Alexandria database"}, "values": {"mean_charges_e": {"Ta": 1.76, "Rh": -0.07, "Pt": -0.54}, "charges_of_unlike_sites_e": {"Pt1": -0.42, "Pt2": -0.6}, "mean_basin_volumes_Å3": {"Ta": 11.9, "Rh": 14.2, "Pt": 16.6}}, "ground_state": {"method": "r²SCAN", "program": "our DFT code", "energy_above_hull_meV_per_atom": 67, "magnetic_order": "none"}, "run_times": {"this_property": ["Our DFT code, r²SCAN single point with Bader charges (12 atoms, 495 k-points): 50 s on 4 vCPUs (Intel Xeon)."]}}